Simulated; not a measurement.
{"formula": "Zr3AsSe3", "space_group": "I4_132", "property": "band gap", "method": {"name": "HSE06, without phonons or spin–orbit coupling, but for the values that name the coupling", "program": "dft", "known_error": "In our tests on 27 semiconductors to which it gave under 1 eV, HSE06 missed the measured gap by 0.2 eV on average."}, "notes": ["HSE06's band edges were sought on its k-mesh, at points where the ground state's bands lie at or near their edges, and where its own levels pointed to a narrower gap. So a place that symmetry doesn't fix is usually taken from those bands, and is only rough.", "The change that spin–orbit coupling makes to the gap is from HSE06 made self-consistent with it.", "Coordinates of k are in the reciprocal axes of the conventional cell."], "caution": "The crystal's structure or ground state is in some doubt; see the notes after the results.", "values": {"band_gap_eV": 0.12, "gap_type": "indirect", "valence_top_at": "near k = (0.35, 0, 0)", "conduction_bottom_at": "near k = (0.59, 0.41, 0)", "least_direct_gap_eV": 0.39, "least_direct_gap_at": "near k = (0.59, 0.41, 0)", "band_gap_with_spin_orbit_eV": 0.08, "least_direct_gap_with_spin_orbit_eV": 0.39}, "structure": {"cell": {"a": 10.827}, "sites": [["Zr", "24g", 0.125, 0.1191, 0.3691], ["As", "8a", 0.125, 0.125, 0.125], ["Se", "24h", 0.125, 0.3785, 0.8715]], "relaxed_in": "r²SCAN", "starting_structure": "a calculated one from the Alexandria database"}, "ground_state": {"method": "r²SCAN", "program": "dft", "energy_above_hull_meV_per_atom": 9, "band_gap_eV": 0.0, "magnetic_order": "none"}, "notes_on_the_results": {"notes": ["At their nearest, the two edges' k-points lie 0.28 Å⁻¹ apart.", "The remaining notes are on the crystal's structure and ground state.", "The ground state's bands, in r²SCAN, touch or overlap only slightly, and that functional can close a real gap."]}, "run_times": {"this_property": ["HSE06 single point with band energies, 3 runs (28 atoms, 3×3×3 k-mesh): from 1.9 min (bands at 5 k-points) to 3.3 min (bands at 9 k-points) on 32 vCPUs (Intel Xeon), summing to 8.4 min.", "HSE06 single point with band energies, 6 runs (28 atoms, 2×2×2 k-mesh): from 83 s (bands at 4 k-points) to 8.7 min (bands at 19 k-points) on 16 vCPUs (Intel Xeon), summing to 21 min.", "r²SCAN+SOC single point with band energies (28 atoms, 3×3×3 k-mesh, with a search for the band edges over many further k-points): 23 s on 16 vCPUs (AMD EPYC).", "HSE06+SOC single point with band energies, 3 runs (28 atoms, 3×3×3 k-mesh): from 38 min (bands at 2 k-points) to 69 min (bands at 9 k-points) on 16 vCPUs (Intel Xeon), summing to 2.6 h.", "Together these used 53 vCPU-hours."]}}